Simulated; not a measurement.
{"formula": "Sc6RhSn2", "space_group": "P-62m", "property": "a calculation that gave no result", "of": {"calculation": "magnetocrystalline anisotropy", "settings": {"functional": "r2SCAN", "self-consistent": false}}, "method": {"name": "magnetocrystalline anisotropy, for the crystal as relaxed in r²SCAN", "program": "dft"}, "notes": ["The remaining notes are on the crystal's structure and ground state.", "r²SCAN can give a metal moments that are too large, or that the real one lacks, and can choose the wrong order."], "structure": {"cell": {"a": 7.99, "c": 3.654}, "sites": [["Sc", "3f", 0.3936, 0, 0], ["Sc", "3g", 0.757, 0, 0.5], ["Rh", "1a", 0, 0, 0], ["Sn", "2d", "1/3", "2/3", 0.5]], "relaxed_in": "r²SCAN", "starting_structure": "a calculated one from the Alexandria database"}, "ground_state": {"method": "r²SCAN", "program": "dft", "energy_above_hull_meV_per_atom": 32, "magnetic_order": "ferromagnetic"}, "notes_on_the_results": {"notes": ["The anisotropy is not settled, since the spins' response to spin–orbit coupling could not be solved."]}, "run_times": {"this_calculation": ["r²SCAN single point with force-theorem magnetic anisotropy, stopped by an error (9 atoms, 250 k-points, spin-polarised): 53 s on 16 vCPUs (AMD EPYC)."]}}